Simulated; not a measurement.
{"formula": "GaAlO3", "space_group": "R32", "property": "point defect", "of": {"defect": "Si on Al's site"}, "method": {"name": "DD-RSH-CAM supercell at one k-point, with the atoms relaxed from where r²SCAN left them after a search in PBEsol, and corrected for its size, with r²SCAN's changes of energy in a larger supercell of 190 atoms", "program": "VASP 6.6.1, with our DFT code for the band gap and the permittivities, and pydefect 0.10.1 for the correction", "known_error": "Seventeen donors' levels were 0.19 eV from measured ones on average, but the six deeper than 0.1 eV were 0.4 off and the worst 1.7; those tests had no larger supercell and no relaxation in the hybrid."}, "notes": ["Charges from +1 to −1 were calculated, in a supercell of 80 atoms whose images lie 9.8 Å apart. There, at one mean-value k-point, away from Γ, VASP relaxed eleven defect structures with PBEsol, and then, with r²SCAN, the best at each charge that the defect held. A relaxation stops, often at its first step in the second functional, once it is predicted to gain under 4 meV more in the first or 8 meV in the second, and that gain is counted. One that runs out of steps may have up to 50 meV left. The size correction (after Kumagai and Oba) uses a static permittivity of 10.7 to 14.9 by axis.", "Only the nearest neighbours are listed, so longer bonds may be left out.", "In our tests on nine oxides of Zn, Cd or main-group metals, DD-RSH-CAM's gap was always wider than the measured one, by 0.7 eV on average. So this gap may be too wide, and levels may lie nearer one edge or both than is given.", "The remaining notes are on the crystal's structure and ground state.", "The gap in r²SCAN is typically 20 to 30% too narrow, by our tests."], "caution": "Some of these results are doubtful; see the notes after them.", "values": {"host_band_gap_eV": 7.68, "stable_charges": [1, -1], "further_charges_may_be_stable": true, "transition_levels": [{"charges": "+1/-1", "above_valence_band_eV": 7.43, "below_conduction_band_eV": 0.25}]}, "structure": {"cell": {"a": 4.876, "c": 13.212}, "sites": [["Ga", "6c", 0, 0, 0.1043], ["Al", "6c", 0, 0, 0.3971], ["O", "9d", 0.3165, 0, 0], ["O", "9e", 0.7055, 0, 0.5]], "relaxed_in": "r²SCAN", "starting_structure": "an ordered model of a disordered alloy, made by putting other elements into a structure from the Materials Project or the Crystallography Open Database and relaxing it with the learned potential PET-OMat"}, "ground_state": {"method": "r²SCAN", "program": "our DFT code", "energy_above_hull_meV_per_atom": 20, "magnetic_order": "none"}, "notes_on_the_results": {"notes": ["VASP then relaxed the perfect cell and four of the defect's structures in DD-RSH-CAM, on the same lattice. The perfect cell's atoms moved by up to 0.01 Å, which gained 0.02 eV, and the defect's structures were given the same moves beforehand. The valence-band top is the perfect cell's highest level, moved by r²SCAN's step from its k-point to the true top. The gap of 7.68 eV is DD-RSH-CAM's by our DFT code on r²SCAN's structure, plus the 0.03 eV by which relaxing widened it at the cell's k-point. DD-RSH-CAM's share of exact exchange falls from 100% at short range to 29% at long range, which is the inverse of the crystal's electronic permittivity, and is half way between at 0.3 Å.", "With r²SCAN, VASP also relaxed the states that are stable or nearly so in a larger supercell, of 190 atoms whose images lie 13.0 Å apart, and corrected them likewise. That changed their energies by −0.03 eV at +1. DD-RSH-CAM wasn't run in that cell, and its energies at those charges are given the same changes.", "As the Fermi level rises through the gap, the defect's charge goes from +1 to −1. (+1/−1) lies 7.43 eV above the valence-band top and 0.25 eV below the conduction-band bottom. It takes more than one electron at once (negative U), and there the charge 0 lies 0.21 eV higher by a hydrogen-like estimate.", "Counting from the valence-band top, the study from r²SCAN's energies, in HSE06's gap of 6.0 eV, has (+1/0) shallow, about 0.032 eV from the conduction-band bottom by a hydrogen-like model.", "At a charge of +1, it has 6 O at 1.76 to 1.87 Å, where Al had 6 O at 1.87 to 1.98 Å. At a charge of −1, it has 3 O at 1.67 Å, where Al had 6 O at 1.87 to 1.98 Å (of which 3 O are now 3.26 Å away), and lies 1.4 Å off the site.", "The defect's own relaxation in DD-RSH-CAM gained 0.03 eV at +1, 0.05 eV at 0 and 0.08 eV at −1.", "At a charge of −1 the extra electrons spread widely from each of the search's usual starting structures that settled in PBEsol, whose conduction band lies too low. So four distorted starting structures were relaxed again at a k-point where that band lies 0.75 eV higher. The lowest structure that kept those electrons localised was relaxed in r²SCAN at the usual k-point, and kept them there too.", "A charge of 0 came out stable in r²SCAN, and here its energy is only an estimate, so the level that skips it may be false."]}, "run_times": {"this_property": ["Our DFT code, r²SCAN DFPT permittivity and Born charges with their ground state (10 atoms, 100 k-points, further k-points of its own for the field's response): 13 s on 4 vCPUs (AMD EPYC).", "Our DFT code, RPA@r²SCAN dielectric matrix at one q-point with its ground state (10 atoms, 9 k-points, 814 empty bands, 150 eV screening cutoff): 17 s on 4 vCPUs (AMD EPYC).", "Our DFT code, DD-RSH-CAM single point (10 atoms, 4×4×4 k-mesh): 12 s on 16 vCPUs (AMD EPYC).", "Our DFT code, DD-RSH-CAM's screened stand-in single point with band energies (10 atoms, 4×4×4 k-mesh, bands at 3 k-points): 25 s on 16 vCPUs (AMD EPYC).", "Our DFT code, r²SCAN single point (10 atoms, 100 k-points): 5 s on 4 vCPUs (AMD EPYC).", "Our DFT code, HSE06 single point with band energies (10 atoms, 4×4×4 k-mesh, bands at 3 k-points): 18 s on 16 vCPUs (AMD EPYC).", "Our DFT code, r²SCAN single point with band energies (10 atoms, 6×6×6 k-mesh, bands at 4 k-points): 8 s on 4 vCPUs (AMD EPYC).", "Our DFT code, r²SCAN DFPT Γ-point phonons, permittivity and Born charges with their ground state (10 atoms, 100 k-points, further k-points of its own for the field's response): 11 s on 16 vCPUs (AMD EPYC).", "pydefect, finite-size charge corrections, 18 runs: 1 to 3 s each on 4 vCPUs (AMD EPYC), summing to 42 s.", "Its runs, timed or not, include those on the perfect crystal, and the semilocal search for the defect's structures."]}}